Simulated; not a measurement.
{"material": "amorphous Al₀.₈La₀.₂O₀.₉₁N₀.₃₉ on InP", "family": "amorphous insulators on silicon, germanium and other cubic channels", "design": {"channel": "InP", "host": "Al", "guest": "La", "share": 0.2, "nitrogen": 0.3}, "what": "one cell of amorphous Al₀.₈La₀.₂O₀.₉₁N₀.₃₉", "formula": "Al40La10N20O45", "method": "Quenched from the melt with the learned potential PET-MAD, which also gave the vibrations, and relaxed with its cell in r²SCAN (our DFT code). The gap with vibrations is from one snapshot, so its difference from the gap at rest is noisy. A gap is at Γ. It passes over one filled level for every 20 anions, and up to as many empty ones that are spread over fewer than ten atoms. Our DFT code is version 0.2.0, and VASP is version 6.6.1, in our patched build r10. PET-MAD gives forces in two ways, as the gradient of its energy and by a quicker direct prediction, which needn't agree with it. This cell was quenched with the gradient, and the glasses in the method's own check against measurements with the direct forces. The optical permittivity is from r²SCAN in VASP.", "check_against_measurements": {"summary": "This method failed its check, against internal photoemission from one group on 12 channels and photoemission from seven groups on silicon. Between channels, a change in the insulator's conduction edge over the channel's valence edge was 0.68 eV off (root mean square), where 0.5 was allowed and predicting no change gives 0.70. A change of insulator was 0.69 eV off for electrons, against 0.64, and 0.87 for holes, against 0.92. Without silica, both were about twice as far off as predicting no change. Against internal photoemission, the conduction edges of insulators other than silica lay 0.5 eV too low on silicon, on average, and 0.5 eV too high on germanium. Barriers for holes were 0.7 eV too high on average, and Al₂O₃'s and HfO₂'s on silicon 0.9 to 2.3 eV too high. Nine of the alloy channels weren't compared, SiGe among them. The channel's gap, which the barrier for electrons subtracts, is unchecked, as are the density, the permittivity and the bonds.", "properties": {}}, "caveats": ["By our own rule, a cell is partly crystallised if its cations' strongest Bragg peak is over half a perfect crystal's. Glassy ones have 0.15 to 0.4 of it, and some lie between.", "The hybrid's gaps of these glasses can miss those of real films by about 2 eV either way. Silica's is 9.9 eV against a measured 8.9 (Afanas'ev and Stesmans, 2000)."], "quench_ps": 14.1, "partly_crystallised": false, "density_g_cm3": 3.86, "optical_permittivity_zz": 3.551, "gap_ev": {"r2scan": 3.395, "hse06": 4.241, "dielectric_dependent_pbe0": 5.235, "dielectric_dependent_pbe0_with_vibrations": 5.008}, "cations": {"Al": {"anions_around": 4.15, "median_bond_angstrom": 1.829}, "La": {"anions_around": 6.7, "median_bond_angstrom": 2.53}}, "largest_force_left_ev_angstrom": 0.044, "structure_from_learned_potential": {"lattice_angstrom": [[11.437, 0.0, 0.0], [0.0, 11.437, 0.0], [0.0, 0.0, 11.437]], "sites_fractional": [["O", 0.2071, 0.3757, 0.9932], ["O", 0.1761, 0.5885, 0.8472], ["O", 0.4287, 0.6252, 0.2296], ["N", 0.1952, 0.408, 0.2421], ["Al", 0.1334, 0.2228, 0.6943], ["O", 0.8169, 0.2994, 0.898], ["O", 0.0128, 0.984, 0.9381], ["Al", 0.0878, 0.1634, 0.2532], ["Al", 0.7346, 0.3988, 0.9973], ["Al", 0.637, 0.1847, 0.3968], ["N", 0.5836, 0.023, 0.3903], ["Al", 0.7021, 0.941, 0.457], ["Al", 0.9869, 0.9647, 0.4606], ["La", 0.6967, 0.6792, 0.5802], ["Al", 0.8654, 0.0649, 0.2693], ["O", 0.9814, 0.5377, 0.3338], ["Al", 0.6406, 0.2939, 0.6638], ["Al", 0.3292, 0.5712, 0.8123], ["Al", 0.9058, 0.3769, 0.6804], ["Al", 0.7958, 0.5286, 0.7968], ["O", 0.6145, 0.2958, 0.982], ["N", 0.7153, 0.5499, 0.9437], ["O", 0.8614, 0.9678, 0.1462], ["O", 0.7811, 0.6819, 0.7655], ["Al", 0.4192, 0.656, 0.572], ["Al", 0.2301, 0.451, 0.583], ["O", 0.4393, 0.0602, 0.2051], ["N", 0.2623, 0.0189, 0.984], ["O", 0.0472, 0.105, 0.4958], ["N", 0.3872, 0.2286, 0.8688], ["O", 0.6444, 0.1789, 0.7648], ["Al", 0.9942, 0.2584, 0.4825], ["O", 0.6542, 0.7047, 0.1665], ["La", 0.489, 0.4484, 0.3419], ["La", 0.8191, 0.0639, 0.6926], ["O", 0.8401, 0.9903, 0.4041], ["Al", 0.4805, 0.8101, 0.7979], ["Al", 0.989, 0.7798, 0.589], ["N", 0.7076, 0.4035, 0.3513], ["O", 0.8176, 0.8108, 0.9986], ["O", 0.0244, 0.0252, 0.288], ["N", 0.7103, 0.2216, 0.535], ["O", 0.1363, 0.3206, 0.5045], ["N", 0.8273, 0.385, 0.1247], ["Al", 0.1184, 0.0896, 0.9808], ["La", 0.5134, 0.6356, 0.0367], ["O", 0.4883, 0.236, 0.3687], ["La", 0.1768, 0.845, 0.8666], ["N", 0.5942, 0.7998, 0.9108], ["N", 0.7242, 0.1567, 0.253], ["La", 0.0485, 0.8289, 0.2156], ["Al", 0.8708, 0.9623, 0.9916], ["Al", 0.2376, 0.2934, 0.8744], ["La", 0.495, 0.7858, 0.3342], ["O", 0.528, 0.6028, 0.4744], ["Al", 0.1834, 0.7098, 0.4454], ["O", 0.3778, 0.8305, 0.1483], ["O", 0.8706, 0.7554, 0.2339], ["N", 0.1233, 0.5742, 0.5632], ["O", 0.4918, 0.0198, 0.988], ["Al", 0.7616, 0.3745, 0.4989], ["Al", 0.0666, 0.5904, 0.7276], ["O", 0.9469, 0.2336, 0.3185], ["Al", 0.9822, 0.5388, 0.487], ["O", 0.2288, 0.1174, 0.6388], ["O", 0.3311, 0.7375, 0.4802], ["N", 0.0764, 0.8309, 0.4593], ["O", 0.1205, 0.1939, 0.8592], ["N", 0.9551, 0.4866, 0.7851], ["N", 0.9168, 0.3956, 0.5192], ["O", 0.9203, 0.9184, 0.6042], ["La", 0.4883, 0.0616, 0.6016], ["O", 0.0452, 0.544, 0.0935], ["Al", 0.2267, 0.3347, 0.3765], ["Al", 0.7608, 0.8248, 0.1523], ["Al", 0.1477, 0.6138, 0.0017], ["Al", 0.3951, 0.34, 0.74], ["N", 0.7359, 0.4262, 0.673], ["O", 0.4264, 0.453, 0.8596], ["Al", 0.6255, 0.9437, 0.9762], ["Al", 0.7047, 0.1901, 0.9048], ["O", 0.4321, 0.3883, 0.1045], ["Al", 0.467, 0.3326, 0.9664], ["O", 0.2894, 0.5769, 0.0622], ["Al", 0.7326, 0.7163, 0.9064], ["O", 0.6391, 0.9296, 0.1378], ["O", 0.8984, 0.6595, 0.5413], ["O", 0.5068, 0.7482, 0.66], ["Al", 0.6006, 0.0476, 0.2298], ["Al", 0.3771, 0.9737, 0.0904], ["O", 0.3742, 0.7113, 0.858], ["Al", 0.2076, 0.0968, 0.4879], ["O", 0.6715, 0.9587, 0.6086], ["N", 0.1586, 0.7654, 0.0419], ["La", 0.995, 0.3578, 0.0035], ["O", 0.978, 0.2357, 0.6693], ["O", 0.0702, 0.1745, 0.1002], ["La", 0.806, 0.5675, 0.2289], ["O", 0.3251, 0.4209, 0.4609], ["Al", 0.3852, 0.1227, 0.3367], ["O", 0.3473, 0.0289, 0.4575], ["O", 0.6796, 0.7951, 0.418], ["O", 0.3472, 0.5505, 0.6598], ["Al", 0.7978, 0.3006, 0.2542], ["Al", 0.3842, 0.0665, 0.886], ["Al", 0.2875, 0.7007, 0.1672], ["N", 0.2278, 0.176, 0.3381], ["N", 0.7487, 0.0375, 0.922], ["O", 0.415, 0.9556, 0.7761], ["Al", 0.2838, 0.4273, 0.115], ["O", 0.4909, 0.2998, 0.6342], ["N", 0.2329, 0.355, 0.7222], ["N", 0.1817, 0.676, 0.285], ["O", 0.0484, 0.7448, 0.7276], ["Al", 0.1054, 0.5392, 0.2451]]}, "structure_after_r2scan": {"lattice_angstrom": [[11.531, -0.013, -0.018], [-0.013, 11.336, -0.005], [-0.018, -0.005, 11.414]], "sites_fractional": [["O", 0.2064, 0.3717, 0.9933], ["O", 0.1767, 0.5888, 0.8477], ["O", 0.4291, 0.6272, 0.2302], ["N", 0.1985, 0.4074, 0.2436], ["Al", 0.134, 0.2201, 0.6907], ["O", 0.8157, 0.3004, 0.8969], ["O", 0.0131, 0.9827, 0.941], ["Al", 0.0868, 0.1606, 0.2543], ["Al", 0.7347, 0.3998, 0.9963], ["Al", 0.635, 0.1856, 0.3965], ["N", 0.5826, 0.0216, 0.3892], ["Al", 0.7014, 0.9404, 0.4553], ["Al", 0.9852, 0.9645, 0.4588], ["La", 0.6965, 0.6794, 0.5798], ["Al", 0.8645, 0.0691, 0.2711], ["O", 0.9852, 0.5386, 0.3336], ["Al", 0.6404, 0.2967, 0.6645], ["Al", 0.3287, 0.5741, 0.8149], ["Al", 0.9054, 0.3767, 0.6794], ["Al", 0.7971, 0.5299, 0.7966], ["O", 0.6142, 0.2976, 0.981], ["N", 0.7162, 0.551, 0.9425], ["O", 0.8603, 0.971, 0.1477], ["O", 0.782, 0.6846, 0.7657], ["Al", 0.4199, 0.6528, 0.5747], ["Al", 0.2284, 0.4494, 0.5833], ["O", 0.4393, 0.0609, 0.2045], ["N", 0.2643, 0.0215, 0.9827], ["O", 0.0479, 0.1038, 0.4964], ["N", 0.3879, 0.2307, 0.8665], ["O", 0.6438, 0.1789, 0.7639], ["Al", 0.9941, 0.2569, 0.4842], ["O", 0.6576, 0.7026, 0.1628], ["La", 0.4863, 0.449, 0.3425], ["La", 0.8159, 0.0613, 0.6925], ["O", 0.8384, 0.9918, 0.405], ["Al", 0.4811, 0.8116, 0.7975], ["Al", 0.9898, 0.7795, 0.5886], ["N", 0.7067, 0.4055, 0.351], ["O", 0.8172, 0.8122, 0.9996], ["O", 0.0235, 0.0219, 0.2908], ["N", 0.7069, 0.2221, 0.5355], ["O", 0.1349, 0.3209, 0.5038], ["N", 0.8284, 0.3847, 0.1237], ["Al", 0.1195, 0.089, 0.9805], ["La", 0.5142, 0.6382, 0.037], ["O", 0.4857, 0.2342, 0.372], ["La", 0.1775, 0.8447, 0.866], ["N", 0.595, 0.801, 0.9096], ["N", 0.721, 0.1575, 0.2533], ["La", 0.0485, 0.8278, 0.2133], ["Al", 0.8711, 0.9642, 0.9931], ["Al", 0.2378, 0.2905, 0.8728], ["La", 0.4893, 0.7895, 0.3394], ["O", 0.5265, 0.6014, 0.4764], ["Al", 0.1843, 0.711, 0.447], ["O", 0.3797, 0.831, 0.1461], ["O", 0.8702, 0.7579, 0.2354], ["N", 0.1231, 0.5745, 0.5643], ["O", 0.493, 0.0218, 0.987], ["Al", 0.761, 0.3751, 0.4988], ["Al", 0.0666, 0.5901, 0.7285], ["O", 0.9434, 0.2281, 0.3177], ["Al", 0.9832, 0.5381, 0.487], ["O", 0.2301, 0.1143, 0.6361], ["O", 0.3309, 0.7368, 0.4854], ["N", 0.0796, 0.8335, 0.462], ["O", 0.1212, 0.1904, 0.8565], ["N", 0.955, 0.487, 0.785], ["N", 0.9156, 0.3945, 0.5176], ["O", 0.9187, 0.9171, 0.6026], ["La", 0.489, 0.0656, 0.6005], ["O", 0.0483, 0.5436, 0.0943], ["Al", 0.227, 0.3318, 0.3777], ["Al", 0.761, 0.8264, 0.1528], ["Al", 0.1498, 0.6134, 0.0024], ["Al", 0.394, 0.3463, 0.7393], ["N", 0.738, 0.4283, 0.6716], ["O", 0.4262, 0.4567, 0.8621], ["Al", 0.6261, 0.9455, 0.9762], ["Al", 0.7036, 0.1912, 0.9039], ["O", 0.4317, 0.3872, 0.1051], ["Al", 0.4671, 0.333, 0.9663], ["O", 0.2898, 0.5758, 0.0625], ["Al", 0.7326, 0.7174, 0.9068], ["O", 0.6391, 0.9298, 0.1376], ["O", 0.8986, 0.6595, 0.539], ["O", 0.5082, 0.7454, 0.6618], ["Al", 0.5992, 0.0483, 0.2287], ["Al", 0.3787, 0.975, 0.0883], ["O", 0.3727, 0.716, 0.8577], ["Al", 0.207, 0.0869, 0.4866], ["O", 0.6702, 0.9555, 0.607], ["N", 0.1622, 0.7662, 0.0434], ["La", 0.9936, 0.3574, 0.0009], ["O", 0.9784, 0.2347, 0.6676], ["O", 0.0707, 0.1727, 0.1009], ["La", 0.8073, 0.5681, 0.2306], ["O", 0.3245, 0.4186, 0.4633], ["Al", 0.3834, 0.1205, 0.3364], ["O", 0.3475, 0.0224, 0.455], ["O", 0.6773, 0.7936, 0.4156], ["O", 0.3475, 0.5477, 0.663], ["Al", 0.7936, 0.3017, 0.2533], ["Al", 0.386, 0.0684, 0.8843], ["Al", 0.2886, 0.7016, 0.1666], ["N", 0.2266, 0.1715, 0.339], ["N", 0.7495, 0.0389, 0.9222], ["O", 0.4187, 0.958, 0.7739], ["Al", 0.2838, 0.4246, 0.1143], ["O", 0.4917, 0.3036, 0.6369], ["N", 0.2321, 0.3532, 0.7214], ["N", 0.1849, 0.6773, 0.2861], ["O", 0.0481, 0.7454, 0.7282], ["Al", 0.1085, 0.5387, 0.246]]}, "run_times": ["r²SCAN and HSE06 on the channel's crystal in our DFT code (8 atoms): 28 s on 16 vCPUs (AMD EPYC).", "melt and quench of the insulator on the channel with PET-MAD, 10 runs (269 atoms): 971 to 1,706 s each on 16 vCPUs (AMD EPYC).", "r²SCAN relaxation of the stack in our DFT code, 10 runs (269 atoms): 377 to 1,032 s each on 16 vCPUs (AMD EPYC, Intel Xeon).", "melt, quench and vibrations of the glass with PET-MAD, on its energy's gradient, 6 runs (115 atoms): 3,341 to 3,827 s each on 4 vCPUs (AMD EPYC).", "r²SCAN relaxation of the glass in our DFT code, 6 runs (115 atoms): 119 to 414 s each on 16 vCPUs (Intel Xeon).", "levels of the glass in our DFT code, once with HSE06 and twice with dielectric-dependent PBE0, 6 runs (115 atoms): 262 to 504 s each on 16 vCPUs (AMD EPYC, Intel Xeon)."]}